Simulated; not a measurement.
{"formula": "Cu2InGaTe2Se2", "space_group": "C2", "property": "relaxed structure and formation energy", "method": {"name": "r²SCAN+rVV10", "program": "dft", "known_error": "On compounds with a large volume per atom in our tests, it missed measured formation enthalpies by 0.06 eV per atom and volumes by 1.7% on average. Its competing phases and elements may have used one too. Put on one zero, their energies agreed within 0.13 meV per atom in nine of ten, but about one magnetic run in fifty ended in another state."}, "notes": ["A learned potential took the relaxation's first steps, and DFT finished it. No distortion of lower symmetry was looked for, except any that an order of spins or orbitals brings, so the crystal may be unstable against one.", "The values with spin–orbit coupling rest on a further run, with no atom moved. All the others leave it out.", "The hull is built from a list of measured and predicted phases of these elements, in the same method. Most of those were relaxed by a learned potential and then loosely by DFT, which in a few left the potential's cell as it was.", "In our tests the cohesive energies of 22 transition metals missed by 0.4 eV per atom on average, and a compound carries its elements' errors in proportion.", "A label such as Cu1 counts that element's sites, in the structure's order.", "Our list of phases has no other structure of this formula, so none was compared.", "The relaxed crystal is itself among the listed phases, one from the Materials Project.", "r²SCAN+rVV10 puts Cu's and Ag's filled d levels too high, so such a compound's gap is typically 0.6 to 1.1 eV too narrow, and can close.", "With spin–orbit coupling a gap in r²SCAN+rVV10 is usually too narrow, so it needn't be nearer the real one than the gap without."], "caution": "Some of these results are doubtful; see the notes after them.", "values": {"formation_energy_eV_per_atom": -0.412, "energy_above_hull_meV_per_atom": 34, "cohesive_energy_eV_per_atom": 3.46, "band_gap_eV": 0.35, "gap_is_direct": true, "least_direct_gap_eV": 0.35, "density_g_per_cm3": 5.89, "volume_Å3_per_atom": 25.55, "magnetic_order": "none", "formation_energy_with_spin_orbit_eV_per_atom": -0.408, "band_gap_with_spin_orbit_eV": 0.24, "least_direct_gap_with_spin_orbit_eV": 0.24, "dimensions_of_bonding": 3, "is_polar": true, "nearest_neighbours_Å": {"Cu–Se": 2.41, "Ga–Se": 2.47, "Cu–Te": 2.55, "In–Se": 2.63}, "neighbours": {"Cu1": "2 Se at 2.41 Å and 2 Te at 2.56 Å [CuSe₂Te₂ tetrahedron, angles 98 to 113°]", "Cu2": "2 Se at 2.45 Å and 2 Te at 2.55 Å [CuSe₂Te₂ tetrahedron, angles 106 to 118°]", "In": "2 Se at 2.63 Å and 2 Te at 2.77 Å [InSe₂Te₂ tetrahedron, angles 107 to 114°]", "Ga": "2 Se at 2.47 Å and 2 Te at 2.61 Å [GaSe₂Te₂ tetrahedron, angles 107 to 115°]", "Te": "2 Cu at 2.55 and 2.56 Å, 1 Ga at 2.61 Å and 1 In at 2.77 Å", "Se": "2 Cu at 2.41 and 2.45 Å, 1 Ga at 2.47 Å and 1 In at 2.63 Å"}, "shortest_distances_of_other_pairs_Å": {"Cu–Cu": 3.96}, "lowest_mixture_of_other_formulas": [{"formula": "CuGaSe2", "space_group": "I-42d", "share_of_atoms": 0.5, "formation_energy_eV_per_atom": -0.561, "structure_is_from": "the Materials Project"}, {"formula": "CuInTe2", "space_group": "I-42d", "share_of_atoms": 0.5, "formation_energy_eV_per_atom": -0.333, "structure_is_from": "the Materials Project"}], "energy_above_that_mixture_meV_per_atom": 34}, "structure": {"cell": {"a": 8.336, "b": 11.744, "c": 5.893, "beta": 134.89}, "sites": [["Cu", "2a", 0, 0, 0], ["Cu", "2b", 0, 0.2748, 0.5], ["In", "2a", 0, 0.5055, 0], ["Ga", "2b", 0, 0.769, 0.5], ["Te", "4c", 0.2236, 0.1433, 0.9858], ["Se", "4c", 0.2354, 0.8826, 0.4725]], "relaxed_in": "r²SCAN+rVV10", "before_relaxation": {"source": "a calculated one from the Materials Project", "space_group": "C2", "cell": {"a": 8.471, "b": 11.998, "c": 6.004, "beta": 134.81}, "sites": [["Cu", "2a", 0, 0, 0], ["Cu", "2b", 0, 0.2676, 0.5], ["In", "2a", 0, 0.5006, 0], ["Ga", "2b", 0, 0.7678, 0.5], ["Te", "4c", 0.2259, 0.1401, 0.9883], ["Se", "4c", 0.2357, 0.8798, 0.4691]]}}, "notes_on_the_results": {"notes": ["With a gap as narrow as this crystal's, r²SCAN+rVV10 can put the wrong valley lowest, as it does in Ge.", "Through its 2 Te and 2 Se, each Cu shares corners with 4 Cu (Cu–Se/Te–Cu 110 to 118°), 4 In and 4 Ga. Through its 2 Te and 2 Se, In shares corners with 8 Cu and 4 Ga. Through its 2 Te and 2 Se, Ga shares corners with 8 Cu and 4 In.", "The formation energy is relative to fcc Cu, fcc In, α-Ga, trigonal Te and trigonal Se.", "No moments survive from a start with parallel spins.", "The band gap is direct, at Γ.", "Spin–orbit coupling changes the gap by at most a third, and on average narrows the direct gaps by under a third of the least one, so the bands are taken not to be inverted by it."]}, "run_times": {"relaxation_and_ground_state": ["The learned potential PET-MAD, first guess at the structure, which DFT may not use (8 atoms): 13 s on 4 vCPUs (Intel Xeon).", "r²SCAN+rVV10 single point, 6 runs (8 atoms): from 8 s (75 k-points, light settings) to 41 s (200 k-points) on 4 vCPUs, summing to 2.7 min.", "r²SCAN+rVV10 relaxation (8 atoms, 96 k-points, 7 steps): 62 s on 4 vCPUs (Intel Xeon Platinum 8375C).", "r²SCAN+rVV10 single point with band energies, 3 runs (8 atoms, 128 k-points): from 16 s (bands at 5 k-points) to 31 s (bands at 180 k-points) on 4 vCPUs, summing to 72 s.", "r²SCAN+rVV10+SOC single point with band energies, 2 runs (8 atoms, 75 k-points): 63 s (with a search for the band edges over many further k-points) and 91 s (bands at 10 k-points) on 4 vCPUs.", "Together these used 31 vCPU-minutes."]}}